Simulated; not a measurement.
{"formula": "Ba2AgZn3", "space_group": "Cm", "property": "electric field gradients and quadrupole couplings", "method": {"name": "r²SCAN", "program": "dft", "known_error": "In our tests on 74 crystals, 83 quadrupole couplings of various elements lay typically 10% from the measured ones, and within 25% four times in five, though small ones can be far off."}, "notes": ["The gradients are for atoms at rest. Vzz is the tensor's principal value of largest size. A coupling is the size of eQVzz/h, for the isotope's tabulated quadrupole moment Q (Stone, IAEA, INDC(NDS)-0833, 2021). A site's number counts its element's sites in the structure's order."], "caution": "Some of these results are doubtful; see the notes after them.", "values": {"sites": {"Ba1": {"Vzz_1e21_V_per_m2": -3.15, "asymmetry": 0.75, "isotope": "137Ba", "quadrupole_coupling_size_MHz": 17.9, "highest_NQR_line_MHz": 9.78}, "Ba2": {"Vzz_1e21_V_per_m2": 2.61, "asymmetry": 0.67, "isotope": "137Ba", "quadrupole_coupling_size_MHz": 14.9, "highest_NQR_line_MHz": 8.0}, "Ag": {"Vzz_1e21_V_per_m2": 5.78, "asymmetry": 0.28}, "Zn1": {"Vzz_1e21_V_per_m2": 2.79, "asymmetry": 0.45, "Vzz_axis": "at 84° to its shortest bond (to Zn)", "isotope": "67Zn", "quadrupole_coupling_size_MHz": 8.24, "highest_NQR_line_MHz": 2.38}, "Zn2": {"Vzz_1e21_V_per_m2": -2.88, "asymmetry": 0.4, "Vzz_axis": "at 26° to its shortest bond (to Zn)", "isotope": "67Zn", "quadrupole_coupling_size_MHz": 8.5, "highest_NQR_line_MHz": 2.47}, "Zn3": {"Vzz_1e21_V_per_m2": 2.22, "asymmetry": 0.35, "Vzz_axis": "at 76° to its shortest bond (to Zn)", "isotope": "67Zn", "quadrupole_coupling_size_MHz": 6.55, "highest_NQR_line_MHz": 1.92}}}, "structure": {"cell": {"a": 11.175, "b": 5.014, "c": 8.028, "beta": 135.3}, "sites": [["Ba", "2a", 0, 0, 0], ["Ba", "2a", 0.1158, 0, 0.622], ["Ag", "2a", 0.3969, 0, 0.5781], ["Zn", "2a", 0.3976, 0, 0.2221], ["Zn", "2a", 0.7119, 0, 0.3881], ["Zn", "2a", 0.725, 0, 0.0613]], "relaxed_in": "r²SCAN", "starting_structure": "a calculated one from the Open Quantum Materials Database"}, "ground_state": {"method": "r²SCAN", "program": "dft", "energy_above_hull_meV_per_atom": 41, "magnetic_order": "none"}, "notes_on_the_results": {"notes": ["At Ba1, Ba2 and Ag, a coarser mesh of k-points may change the gradient by up to a quarter, or by 0.04 × 10²¹ V/m² where it is small.", "The remaining notes are on the crystal's structure and ground state.", "Another structure of this formula, one from Alexandria in space group Fmmm, lies 12 meV per atom below the crystal."]}, "run_times": {"this_property": ["r²SCAN single point with electric field gradients, 2 runs (6 atoms): 24 s (1,215 k-points) and 49 s (2,592 k-points) on 16 vCPUs (AMD EPYC)."]}}